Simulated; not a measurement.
{"formula": "CaIF", "space_group": "P4/nmm", "property": "spin–orbit splittings at the band edges", "method": {"name": "r²SCAN with spin–orbit coupling", "program": "dft", "known_error": "In our tests on 11 semiconductors with no atom heavier than tellurium, r²SCAN's split-off energies were typically 5% under the measured ones (in Carrier and Wei, arXiv:cond-mat/0403409), while its gaps are usually too narrow, and its spin splittings have had only one test against measurement (Sakano et al., arXiv:1205.3005)."}, "notes": ["The bands, and so the gap, were made self-consistent with spin–orbit coupling, with no atom moved.", "The crystal has an inversion, which with time reversal keeps every level twofold, so no band's spins are split.", "The remaining notes are on the crystal's structure and ground state.", "The gap of a halide in r²SCAN+rVV10 is typically 25 to 35% too narrow, by our tests.", "With spin–orbit coupling a gap in r²SCAN+rVV10 is usually too narrow, so it needn't be nearer the real one than the gap without."], "values": {"r²SCAN_gap_without_the_coupling_eV": 4.67, "r²SCAN_gap_with_the_coupling_eV": 4.43, "valence_top_at": "Γ", "conduction_bottom_at": "Γ", "valence_spin_splitting_meV": 0, "valence_spin_splitting_coefficient_α_eV_Å": 0, "conduction_spin_splitting_meV": 0, "conduction_spin_splitting_coefficient_α_eV_Å": 0}, "structure": {"origin_choice": 2, "cell": {"a": 3.989, "c": 8.998}, "sites": [["Ca", "2c", 0.25, 0.25, 0.139], ["I", "2c", 0.25, 0.25, 0.6789], ["F", "2a", 0.75, 0.25, 0]], "relaxed_in": "r²SCAN+rVV10", "starting_structure": "a calculated one, made by putting other elements into a structure from the Materials Project or the Crystallography Open Database and relaxing it with the learned potential PET-OMat"}, "ground_state": {"method": "r²SCAN+rVV10", "program": "dft", "energy_above_hull_meV_per_atom": 0, "magnetic_order": "none"}, "notes_on_the_results": {"notes": ["Without the coupling, neither edge is a threefold level that lies clear of the other bands, so no split-off energy is given."]}, "run_times": {"this_property": ["r²SCAN single point, 2 runs (6 atoms): 3 s (64 k-points) and 5 s (294 k-points) on 4 vCPUs (AMD EPYC).", "r²SCAN single point with band energies, 2 runs (6 atoms, 64 k-points): 3 s (bands at 10 k-points) and 4 s (bands at 64 k-points) on 4 vCPUs (AMD EPYC).", "r²SCAN+SOC single point with band energies (6 atoms, 64 k-points, with a search for the band edges over many further k-points): 7 s on 16 vCPUs (AMD EPYC).", "Together these used 2.9 vCPU-minutes."]}}